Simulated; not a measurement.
{"formula": "NaI", "space_group": "Fm-3m", "property": "the optical frequencies, with the atoms that move in each", "method": {"name": "lattice dynamics at Γ, starting from the crystal as relaxed in LDA", "program": "our DFT code", "run_in": "LDA", "as_run": ["Our DFT code calculated the vibrations at Γ by perturbation theory in LDA, for the relaxed crystal."], "in_general": "The harmonic frequencies at the zone centre of the primitive cell are calculated in the ground state's own method and magnetic order, for a metal or an insulator. They leave out the longitudinal shift, anharmonicity and the rest of the zone, so they can't show that a crystal is stable. Against 15 or more crystals' measurements, r²SCAN's and HSE06's highest frequency was typically 2 or 3% off, more if soft. Our DFT code gives the force constants, or VASP the forces on displaced atoms, from which our own scripts take them. The scripts impose the crystal's symmetry and the acoustic sum rule, and find the modes."}, "notes": ["Our DFT code calculated the vibrations at Γ by perturbation theory in LDA, for the relaxed crystal."], "structure": {"cell": {"a": 6.26}, "sites": [["Na", "4a", 0, 0, 0], ["I", "4b", 0.5, 0.5, 0.5]], "relaxed_in": "LDA", "starting_structure": "a measured one from the Crystallography Open Database"}, "values": {"lowest_optical_vibration_at_Γ_in_cm⁻¹": 131, "highest_vibration_at_Γ_without_the_longitudinal_shift_in_cm⁻¹": 131}, "notes_on_the_results": {"notes": ["Optical vibrations at Γ in cm⁻¹: 131 (×3). Its kinetic energy is 85% Na and 15% I. In a polar crystal these are the transverse frequencies.", "Each element's frequency in cm⁻¹, if one of its atoms moved in every primitive cell, all in step, with the other atoms held, as a root mean square over sites and directions: Na 120 and I 51. The root mean square of all the frequencies at Γ, with the three acoustic ones as zero, is 92 cm⁻¹."]}, "run_times": {"this_calculation": ["Our DFT code, LDA DFPT Γ-point phonons with their ground state (2 atoms, 5×5×5 k-mesh): 5 s on 4 vCPUs (Intel Xeon)."]}}